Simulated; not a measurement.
{"material": "amorphous SiO₂/largely crystalline HfO₂ with an oxide layer of 50% V and 50% Y", "family": "dipole layers between amorphous silica and largely crystalline hafnia", "design": {"dopant": "V", "codopant": "Y", "share": 50}, "added_cations_1e14_per_cm2": {"V": 3.63, "Y": 3.63}, "method": "Learned potentials made this structure. NEP89 quenched the two films, and PET-MAD relaxed them, and then, with every mass set to 25 u, melted the middle of the stack at 5000 K, held it at 3200 K for 4.5 ps, cooled it to 1400 K in 9 ps and then to 100 K, and relaxed it. r²SCAN at 500 eV (PAW, Γ point, dipole correction) then relaxed it for up to 12 steps, towards 0.12 eV/Å. Atoms tagged 0 stayed where the potentials put them, and those tagged 2 moved as one body. The undoped stacks' and crystalline oxides' values were calculated beforehand in the DFT code, with the same PAW files. A threshold shift is the vacuum step of a blank, which is the same stack with a layer of HfO₂, less this stack's.", "check_against_measurements": "This method missed its check: for six elements, differences between mean shifts were 0.32 V off, where 0.25 was allowed and predicting no change gives 0.44. That supports a large change's direction, and not its size. The other quantities are unchecked. No measured shift was compared for V. Measured with Y alone, in other stacks: −0.14 V for 0.1 nm of its oxide, and −0.22 V for 0.7 nm (Zheng et al., IEEE Transactions on Electron Devices, 2022).", "limits": "There is no silicon channel, gate metal or fixed charge, and the layer was put at the interface by hand. The potentials have no explicit long-range electrostatics. PET-MAD's energies favour large dipoles more than r²SCAN's do, so it probably exaggerates differences between layers. The slab's free faces can set its gap. The melt's height is fixed by an assumed volume for each oxide, which the added thickness mostly repeats.", "note": "This is one small glass. Its step scatters from glass to glass by 0.6 to 1.2 V, depending on the layer, so only the mean of many is a prediction. A state's shares are as the DFT code divides it among the atoms, and another division would give other shares.", "zero_of_the_shifts": "The blank only adds HfO₂ to HfO₂, which should shift nothing, yet its vacuum step lies 0.26 ± 0.05 V from that of the stack with no layer, for an unknown cause. So the zero of these shifts is unsure by about that much, and those from the blank were mostly more negative than the measured ones. This layer's mean shift is negative from the blank and positive from the stack with no layer, so the calculation doesn't show which way it moves a threshold.", "threshold_shift_of_all_cells_V": {"mean": -0.261, "standard_error": 0.068, "cells": 127, "mean_from_the_stack_with_no_layer": 0.007}, "r2SCAN": {"vacuum_step_hafnia_less_silica_eV": -1.847, "slab_gap_eV": 2.509, "highest_filled_state_shares": {"O": 0.94, "Si": 0.0, "Hf": 0.04, "V": 0.01, "Y": 0.01}, "lowest_empty_state_shares": {"O": 0.25, "Si": 0.0, "Hf": 0.02, "V": 0.72, "Y": 0.01}, "threshold_shift_V": -0.538, "largest_force_left_eV_per_angstrom": 0.061, "dopants": {"V": {"effective_coordination_number": 3.73, "oxygen_bond_angstrom": 1.718, "share_of_its_oxygens_on_Si": 0.31, "share_of_its_oxygens_on_Hf": 0.25}, "Y": {"effective_coordination_number": 6.16, "oxygen_bond_angstrom": 2.274, "share_of_its_oxygens_on_Si": 0.13, "share_of_its_oxygens_on_Hf": 0.57}}, "Si_O_Si_bridges": 44, "oxygens_on_one_Si": 8, "O_O_bonds": 0}, "structure_from_the_learned_potentials": {"cell_angstrom": [10.5, 10.5, 30.0], "elements": "O Si Si Si O O O Si O O O Si Si O Si O Si Si Si O Si O O Si O O O Si Si O O O O O Si O O Si O O Si O O O O Si O O Si O O O O Si O Si O O O Si Si O O Si O O O O O O O O Hf O O Hf O O O O Hf O O Hf Hf O Hf O O O Hf O Hf O O O O O Hf O Hf O O O Hf O O Hf O O Hf Hf O O Hf O O O O Hf Hf O O O O Hf O Hf O O Hf O O O Hf O O O Hf O Hf O O Hf O O V O Y O O O O O O Y O V O O O Y V O O V O Y", "tags": "111000111110010001101110010110011100010110000011001010110000011100100001212122111212211222111112212121112212111121222211221111222212112222221121111111111111111111111111", "positions_angstrom": [[4.057, 6.711, 16.487], [4.275, 4.285, 11.545], [6.607, 7.037, 9.384], [1.159, 3.825, 6.201], [6.919, 7.622, 6.217], [6.469, 1.469, 6.438], [10.063, 4.098, 10.129], [10.286, 2.714, 11.009], [9.897, 0.112, 13.042], [7.391, 0.603, 11.314], [1.914, 1.102, 13.076], [8.874, 3.632, 6.526], [10.361, 4.846, 8.702], [1.474, 9.107, 13.508], [3.841, 4.795, 6.005], [1.033, 4.197, 7.788], [7.846, 0.888, 7.115], [7.107, 1.447, 9.984], [4.358, 0.304, 10.076], [4.77, 3.497, 5.606], [7.326, 4.464, 10.948], [9.971, 1.334, 10.158], [3.69, 8.168, 12.475], [8.081, 8.376, 7.1], [1.217, 0.791, 8.438], [9.547, 2.601, 12.48], [1.856, 8.238, 7.618], [2.847, 8.339, 13.849], [0.399, 0.053, 9.648], [8.982, 2.022, 6.82], [10.392, 9.069, 9.07], [5.879, 4.244, 11.688], [5.082, 9.999, 11.282], [5.704, 7.461, 10.687], [2.26, 1.358, 7.335], [3.602, 4.779, 7.604], [3.718, 9.927, 8.828], [9.097, 1.43, 13.589], [2.317, 4.683, 5.412], [7.608, 3.011, 10.258], [2.57, 2.063, 11.952], [7.567, 8.204, 8.66], [1.594, 2.268, 6.186], [10.159, 4.002, 5.575], [4.715, 6.122, 5.683], [6.066, 3.047, 6.489], [3.824, 5.803, 11.742], [3.217, 1.189, 10.777], [0.318, 7.854, 8.094], [0.245, 6.421, 8.868], [1.09, 10.081, 11.051], [8.157, 9.908, 6.559], [1.366, 2.874, 11.267], [4.162, 3.597, 8.546], [9.444, 1.512, 15.197], [4.77, 7.097, 11.975], [7.372, 3.883, 5.964], [3.384, 2.216, 8.147], [7.768, 0.681, 8.701], [3.17, 9.232, 7.452], [5.41, 7.195, 6.693], [3.882, 3.927, 10.048], [7.375, 5.677, 9.863], [0.941, 10.345, 12.654], [5.585, 6.609, 8.208], [2.811, 0.039, 6.558], [3.594, 3.203, 12.532], [9.612, 7.793, 6.973], [8.996, 4.578, 7.849], [4.389, 8.449, 6.761], [5.712, 3.369, 8.061], [5.51, 1.374, 9.641], [4.376, 10.462, 24.159], [4.538, 1.587, 20.376], [5.849, 10.463, 22.774], [3.273, 0.006, 20.543], [3.084, 8.719, 24.531], [8.369, 6.961, 22.58], [1.724, 8.408, 17.018], [10.08, 7.048, 18.781], [0.66, 1.666, 19.193], [8.372, 3.462, 22.581], [2.033, 10.422, 18.915], [4.376, 3.462, 24.162], [6.961, 5.215, 23.065], [7.278, 8.711, 20.886], [8.514, 0.573, 16.721], [5.844, 6.963, 22.772], [0.277, 1.712, 24.582], [0.277, 8.714, 24.584], [6.136, 1.904, 18.951], [9.734, 5.225, 20.597], [8.725, 3.474, 20.453], [2.003, 8.703, 20.918], [2.086, 5.101, 20.849], [3.123, 10.463, 22.573], [5.524, 8.711, 24.587], [2.167, 6.981, 19.056], [9.628, 3.462, 24.162], [7.748, 9.461, 16.119], [1.71, 5.217, 23.06], [1.968, 1.743, 20.902], [7.09, 10.478, 18.928], [7.236, 1.758, 20.83], [1.714, 1.714, 23.059], [0.592, 6.966, 22.769], [7.334, 6.901, 18.915], [6.964, 1.712, 23.067], [4.872, 6.843, 19.059], [4.521, 8.959, 20.314], [6.06, 8.556, 19.041], [8.747, 7.012, 20.38], [5.848, 3.463, 22.775], [7.262, 5.235, 20.972], [1.713, 8.715, 23.057], [0.598, 10.464, 22.768], [0.275, 5.214, 24.584], [5.522, 5.214, 24.588], [2.294, 6.963, 14.536], [3.437, 3.46, 20.476], [9.626, 6.963, 24.161], [8.374, 10.456, 22.581], [4.091, 3.315, 16.037], [9.813, 8.898, 20.414], [6.611, 4.336, 14.539], [8.514, 10.471, 20.428], [3.121, 3.465, 22.578], [9.631, 10.46, 24.161], [8.335, 5.215, 24.535], [8.337, 1.715, 24.536], [0.902, 8.533, 19.053], [3.081, 5.219, 24.531], [4.438, 1.242, 17.731], [7.326, 3.59, 18.978], [6.962, 8.713, 23.065], [3.117, 6.972, 22.575], [0.596, 3.465, 22.769], [3.085, 1.716, 24.53], [4.373, 6.965, 24.16], [5.525, 1.712, 24.587], [3.454, 6.922, 20.508], [4.793, 3.614, 18.804], [8.335, 8.712, 24.538], [6.033, 5.224, 19.403], [2.251, 3.195, 18.76], [6.536, 9.284, 13.453], [2.434, 6.818, 16.303], [9.799, 0.31, 18.368], [3.244, 9.996, 16.817], [1.638, 5.446, 16.83], [8.121, 5.1, 12.258], [5.726, 6.725, 13.269], [9.799, 1.601, 20.689], [4.594, 5.133, 20.853], [6.94, 1.798, 16.928], [6.076, 8.288, 15.38], [5.022, 1.021, 13.517], [7.131, 5.65, 13.661], [3.824, 9.108, 14.904], [5.211, 9.082, 17.328], [7.801, 6.655, 14.76], [0.786, 5.18, 18.923], [3.354, 2.567, 17.319], [2.15, 1.577, 16.703], [10.083, 3.288, 18.831], [6.157, 0.144, 12.604], [7.466, 1.368, 13.697], [5.933, 2.368, 15.008]]}, "structure_after_r2SCAN": {"cell_angstrom": [10.5, 10.5, 30.0], "elements": "O Si Si Si O O O Si O O O Si Si O Si O Si Si Si O Si O O Si O O O Si Si O O O O O Si O O Si O O Si O O O O Si O O Si O O O O Si O Si O O O Si Si O O Si O O O O O O O O Hf O O Hf O O O O Hf O O Hf Hf O Hf O O O Hf O Hf O O O O O Hf O Hf O O O Hf O O Hf O O Hf Hf O O Hf O O O O Hf Hf O O O O Hf O Hf O O Hf O O O Hf O O O Hf O Hf O O Hf O O V O Y O O O O O O Y O V O O O Y V O O V O Y", "tags": "111000111110010001101110010110011100010110000011001010110000011100100001212122111212211222111112212121112212111121222211221111222212112222221121111111111111111111111111", "positions_angstrom": [[4.649, 6.711, 16.123], [4.372, 4.227, 11.556], [6.647, 7.011, 9.35], [1.159, 3.825, 6.201], [6.919, 7.622, 6.217], [6.469, 1.469, 6.438], [10.102, 4.067, 10.118], [10.371, 2.694, 10.997], [10.001, -0.028, 12.831], [7.439, 0.691, 11.306], [1.971, 1.054, 13.02], [8.874, 3.632, 6.526], [10.361, 4.846, 8.702], [1.638, 9.058, 13.45], [3.841, 4.795, 6.005], [1.033, 4.197, 7.788], [7.846, 0.888, 7.115], [7.117, 1.47, 9.95], [4.398, 0.291, 10.057], [4.77, 3.497, 5.606], [7.402, 4.444, 10.869], [10.046, 1.293, 10.194], [3.793, 8.141, 12.283], [8.081, 8.376, 7.1], [1.217, 0.791, 8.438], [9.66, 2.541, 12.47], [1.856, 8.238, 7.618], [3.042, 8.316, 13.694], [0.447, 0.023, 9.641], [8.982, 2.022, 6.82], [10.392, 9.069, 9.07], [5.983, 4.206, 11.665], [5.166, 10.01, 11.257], [5.8, 7.422, 10.672], [2.26, 1.358, 7.335], [3.602, 4.779, 7.604], [3.718, 9.927, 8.828], [9.309, 1.289, 13.508], [2.317, 4.683, 5.412], [7.659, 3.009, 10.159], [2.632, 2.05, 11.93], [7.567, 8.204, 8.66], [1.594, 2.268, 6.186], [10.159, 4.002, 5.575], [4.715, 6.122, 5.683], [6.066, 3.047, 6.489], [3.923, 5.737, 11.778], [3.268, 1.176, 10.758], [0.318, 7.854, 8.094], [0.245, 6.421, 8.868], [1.256, 10.004, 10.961], [8.157, 9.908, 6.559], [1.449, 2.889, 11.247], [4.162, 3.597, 8.546], [9.873, 1.258, 15.041], [4.882, 7.024, 11.941], [7.372, 3.883, 5.964], [3.384, 2.216, 8.147], [7.768, 0.681, 8.701], [3.17, 9.232, 7.452], [5.41, 7.195, 6.693], [3.946, 3.908, 10.059], [7.425, 5.653, 9.791], [1.07, 10.257, 12.554], [5.585, 6.609, 8.208], [2.811, 0.039, 6.558], [3.693, 3.136, 12.528], [9.612, 7.793, 6.973], [8.996, 4.578, 7.849], [4.389, 8.449, 6.761], [5.712, 3.369, 8.061], [5.528, 1.376, 9.617], [5.107, 10.426, 23.798], [5.19, 1.515, 19.873], [6.579, 10.427, 22.414], [3.966, -0.063, 20.191], [3.814, 8.684, 24.171], [9.099, 6.926, 22.219], [2.25, 8.424, 16.73], [10.729, 7.024, 18.464], [1.374, 1.648, 18.793], [9.103, 3.426, 22.22], [2.717, 10.369, 18.594], [5.107, 3.427, 23.801], [7.691, 5.18, 22.705], [7.958, 8.675, 20.513], [9.008, 0.292, 16.574], [6.574, 6.928, 22.411], [1.008, 1.676, 24.222], [1.008, 8.678, 24.224], [6.815, 1.902, 18.594], [10.405, 5.18, 20.271], [9.418, 3.419, 20.093], [2.707, 8.656, 20.564], [2.794, 5.1, 20.523], [3.854, 10.428, 22.213], [6.255, 8.676, 24.226], [2.846, 6.966, 18.67], [10.359, 3.426, 23.802], [8.097, 9.198, 16.094], [2.441, 5.181, 22.699], [2.673, 1.701, 20.537], [7.803, 10.455, 18.578], [7.925, 1.723, 20.47], [2.444, 1.679, 22.698], [1.323, 6.93, 22.408], [7.992, 6.886, 18.54], [7.694, 1.677, 22.706], [5.543, 6.832, 18.673], [5.242, 8.906, 20.029], [6.712, 8.559, 18.66], [9.392, 6.973, 20.032], [6.579, 3.428, 22.414], [7.946, 5.239, 20.605], [2.443, 8.679, 22.697], [1.328, 10.429, 22.408], [1.006, 5.178, 24.224], [6.252, 5.178, 24.227], [2.614, 6.905, 14.386], [4.136, 3.455, 20.136], [10.357, 6.928, 23.801], [9.105, 10.421, 22.221], [4.31, 3.503, 15.645], [10.499, 8.832, 20.159], [6.838, 4.248, 14.465], [9.245, 10.427, 20.086], [3.852, 3.429, 22.217], [10.362, 10.425, 23.8], [9.065, 5.18, 24.175], [9.068, 1.679, 24.176], [1.53, 8.518, 18.742], [3.812, 5.183, 24.17], [5.076, 1.435, 17.013], [7.984, 3.57, 18.65], [7.692, 8.678, 22.704], [3.847, 6.937, 22.215], [1.326, 3.43, 22.409], [3.815, 1.68, 24.17], [5.104, 6.929, 23.799], [6.256, 1.677, 24.227], [4.14, 6.911, 20.13], [5.438, 3.603, 18.38], [9.065, 8.677, 24.177], [6.724, 5.222, 19.024], [2.895, 3.293, 18.518], [6.761, 9.19, 13.288], [2.991, 6.81, 16.111], [10.497, 0.141, 18.094], [3.678, 10.136, 16.482], [2.269, 5.39, 16.576], [8.253, 5.052, 12.148], [5.856, 6.664, 13.227], [10.498, 1.56, 20.321], [5.3, 5.109, 20.469], [7.61, 1.723, 16.704], [6.334, 8.172, 15.203], [5.214, 0.953, 13.577], [7.282, 5.569, 13.564], [4.105, 9.055, 14.67], [5.567, 9.201, 17.14], [8.009, 6.572, 14.623], [1.434, 5.161, 18.647], [3.868, 2.722, 16.999], [2.522, 1.684, 16.67], [10.748, 3.249, 18.482], [6.282, 0.087, 12.564], [7.702, 1.201, 13.726], [6.257, 2.248, 15.008]]}, "run_times": ["melt and quench of 2 cells with the learned potential PET-MAD, 64 runs (168 atoms): 2,280 to 5,525 s each on 4 vCPUs (AMD EPYC, Intel Xeon).", "r²SCAN relaxation, 128 runs (168 atoms): 89 to 735 s each on 16 vCPUs (AMD EPYC, Intel Xeon).", "HSE06 single point, 4 runs (168 atoms): 454 to 712 s each on 16 vCPUs (AMD EPYC)."]}